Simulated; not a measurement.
{"formula": "C12H4F6", "space_group": "C2/c", "property": "band gap", "method": {"name": "HSE06, without phonons or spin–orbit coupling, but for the values that name the coupling", "program": "dft", "known_error": "In our tests on crystals of molecules or rare-gas atoms, HSE06's gap was 2 to 4.6 eV narrower than our G₀W₀'s and 3.8 narrower than one measured band gap, though 0.3 above one edge of absorption."}, "notes": ["HSE06's band edges were sought on its k-mesh, at points where the ground state's bands lie at or near their edges, and where its own levels pointed to a narrower gap. So a place that symmetry doesn't fix is usually taken from those bands, and is only rough.", "Coordinates of k are in the reciprocal axes of the conventional cell."], "values": {"band_gap_eV": 4.83, "gap_type": "indirect", "valence_top_at": "zone-boundary point k = (1, 0, 0)", "conduction_bottom_at": "near k = (0, 0.49, 0)", "least_direct_gap_eV": 4.86, "least_direct_gap_at": "near k = (0, 0.49, 0)", "band_gap_with_spin_orbit_eV": 4.83}, "structure": {"cell": {"a": 12.866, "b": 6.195, "c": 11.979, "beta": 110.64}, "sites": [["C", "8f", 0.0364, 0.0307, 0.2145], ["C", "8f", 0.0368, 0.197, 0.1362], ["C", "8f", 0.1014, 0.1977, 0.0654], ["C", "8f", 0.1082, 0.1405, 0.7184], ["C", "8f", 0.1678, 0.0187, 0.0729], ["C", "8f", 0.1744, 0.1524, 0.6494], ["H", "8f", 0.097, 0.328, 0.0039], ["H", "8f", 0.2281, 0.2893, 0.6545], ["F", "8f", 0.0332, 0.3623, 0.3744], ["F", "8f", 0.1131, 0.3032, 0.7934], ["F", "8f", 0.2276, 0.0086, 0.0011]], "relaxed_in": "r²SCAN+rVV10", "starting_structure": "a measured one from the Crystallography Open Database"}, "ground_state": {"method": "r²SCAN+rVV10", "program": "dft", "energy_above_hull_meV_per_atom": 293, "band_gap_eV": 4.05, "magnetic_order": "none"}, "notes_on_the_results": {"notes": ["Spin–orbit coupling doesn't change the gap in r²SCAN on this structure, and so is taken not to change HSE06's.", "The remaining notes are on the crystal's structure and ground state.", "Its volume ends 5% smaller than in the measured structure from which it began. The calculation leaves out thermal and zero-point expansion."]}, "run_times": {"this_property": ["HSE06 single point with band energies (44 atoms, 15 k-points, bands at 6 k-points): 57 s on 16 vCPUs (Intel Xeon).", "r²SCAN single point (44 atoms, 24 k-points): 24 s on 4 vCPUs (Intel Xeon).", "r²SCAN single point (44 atoms, 100 k-points): 7 s on 16 vCPUs (AMD EPYC).", "r²SCAN single point with band energies, 2 runs (44 atoms, 24 k-points): 15 s (bands at 64 k-points) and 17 s (bands at 30 k-points) on 16 vCPUs.", "r²SCAN+SOC single point with band energies (44 atoms, 24 k-points, with a search for the band edges over many further k-points): 64 s on 16 vCPUs (Intel Xeon).", "Together these used 44 vCPU-minutes.", "Of these, the runs added for a study of the band edges with spin–orbit coupling (methods run: r²SCAN, r²SCAN+SOC) used 29 vCPU-minutes.", "A calculation may also rest on runs that weren't added for it."]}}